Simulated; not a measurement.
{"material": "amorphous SiO₂/largely crystalline HfO₂ with an oxide layer of 50% Dy and 50% In, at 3.6×10¹⁴ cations/cm²", "family": "thinner and thicker dipole layers between amorphous silica and largely crystalline hafnia", "design": {"dopant": "Dy", "codopant": "In", "share": 50, "cations": 4}, "added_cations_1e14_per_cm2": {"Dy": 1.81, "In": 1.81}, "method": "Learned potentials made this structure. NEP89 quenched the two films, and PET-MAD relaxed them, and then, with every mass set to 25 u, melted the middle of the stack at 5000 K, held it at 3200 K for 4.5 ps, cooled it to 1400 K in 9 ps and then to 100 K, and relaxed it. r²SCAN in our DFT code at 500 eV (PAW, Γ point, dipole correction) then relaxed it for up to 12 steps, towards 0.12 eV/Å. Atoms tagged 0 stayed where the potentials put them, and those tagged 2 moved as one body. The undoped stacks' and crystalline oxides' values were calculated beforehand in our DFT code, with the same PAW files. A threshold shift is the vacuum step of a blank, which is the same stack with a layer of HfO₂, less this stack's. The learned potential is poor for open 4f shells, so it melted Y in place of Dy, and only the DFT relaxation tells the two apart. There Dy is trivalent, with its 4f electrons held in the core, so their levels are left out of the gap. The blank's layer has as many cations as this one. What HSE06 adds to the blank is taken from a blank with eight. No cell was tested for whether bonds still join the silica to the hafnia.", "check_against_measurements": "At this dose the method failed its check. With La, Al and Y, mean shifts from the blank were 0.165 V off, where predicting no shift gives 0.166, though the three came out in the measured order. From the stack with no layer, which wasn't the check's zero, they were 0.05 V off. The measured values were interpolated or scaled from other doses, and the other elements and quantities are unchecked at this one. Measured with Dy alone, in other stacks: about −0.25 V from a 1 nm cap, of which an unknown share reached the interface (Van Elshocht et al., Journal of Vacuum Science and Technology B 27, 209, 2009). No measured shift was compared for In.", "limits": "There is no silicon channel, gate metal or fixed charge, and the layer was put at the interface by hand. The potentials have no explicit long-range electrostatics. PET-MAD's energies favour large dipoles more than r²SCAN's do, so it probably exaggerates differences between layers. The slab's free faces can set its gap. The melt's height is fixed by an assumed volume for each oxide, which the added thickness mostly repeats.", "note": "This is one small glass. Its step scatters from glass to glass by 0.6 to 1.2 V, depending on the layer, so only the mean of many is a prediction. A state's shares are as our DFT code divides it among the atoms, and another division would give other shares.", "caution": "Some of these results are doubtful; see the notes after them.", "zero_of_the_shifts": "The blank only adds HfO₂ to HfO₂, which should shift nothing, yet its vacuum step lies 0.21 ± 0.05 V from that of the stack with no layer, for an unknown cause. So the zero of these shifts is unsure by about that much, and those from the blank were mostly more negative than the measured ones. This layer's mean shift is negative from the blank and positive from the stack with no layer, so the calculation doesn't show which way it moves a threshold.", "threshold_shift_of_all_cells_V": {"mean": -0.118, "standard_error": 0.064, "cells": 128, "mean_from_the_stack_with_no_layer": 0.095}, "r2SCAN": {"vacuum_step_hafnia_less_silica_eV": -0.875, "slab_gap_eV": 3.685, "highest_filled_state_shares": {"O": 0.95, "Si": 0.02, "Hf": 0.02, "In": 0.0, "Dy": 0.0}, "lowest_empty_state_shares": {"O": 0.55, "Si": 0.09, "Hf": 0.04, "In": 0.31, "Dy": 0.01}, "threshold_shift_V": -0.375, "largest_force_left_eV_per_angstrom": 0.088, "dopants": {"Dy": {"effective_coordination_number": 4.5, "oxygen_bond_angstrom": 2.257, "share_of_its_oxygens_on_Si": 0.6, "share_of_its_oxygens_on_Hf": 0.5}, "In": {"effective_coordination_number": 4.29, "oxygen_bond_angstrom": 2.112, "share_of_its_oxygens_on_Si": 0.89, "share_of_its_oxygens_on_Hf": 0.11}}, "Si_O_Si_bridges": 42, "oxygens_on_one_Si": 12, "O_O_bonds": 0}, "structure_from_the_learned_potentials": {"cell_angstrom": [10.5, 10.5, 28.0], "elements": "O O Si O O O O O O Si Si Si Si O O Si O Si O O O Si Si O O Si O O Si O O O O Si O Si Si O O Si O O O O O O O O Si O O O Si O O O O Si Si Si Si O Si Si O O O O O Si O O Hf O O Hf O Hf Hf O O O Hf Hf O O Hf O Hf O Hf O O O Hf O Hf O O O O O Hf O O O O O O O O O O O O O O O O Hf O O Hf Hf O O O Hf O O Hf Hf O O O Hf O O Hf Hf O Hf Hf Hf O In O O O O O Dy Dy In", "tags": "1100100101001000111011101110101010011110011010010110010101100001001110102121212121212111222222121111122122221112111121111112112222112222122121221111111111", "positions_angstrom": [[0.3, 3.11, 12.324], [4.494, 8.428, 10.041], [0.344, 5.976, 6.28], [9.718, 9.804, 5.468], [4.261, 3.318, 10.7], [4.152, 6.838, 7.966], [7.251, 0.693, 5.352], [9.209, 8.327, 13.99], [0.529, 8.757, 7.587], [8.244, 9.015, 10.655], [0.458, 9.596, 8.959], [3.5, 6.407, 6.54], [4.552, 6.006, 13.625], [6.832, 5.11, 6.83], [0.654, 3.058, 8.011], [5.507, 4.121, 6.698], [7.138, 9.983, 9.831], [1.784, 9.346, 15.694], [8.202, 5.697, 9.183], [6.113, 8.684, 7.972], [1.726, 2.238, 10.311], [5.604, 3.59, 9.815], [7.644, 5.782, 10.659], [4.323, 5.068, 6.083], [1.034, 9.29, 14.264], [1.591, 9.459, 11.585], [7.549, 2.763, 15.822], [5.189, 3.599, 8.206], [0.497, 2.107, 9.277], [5.562, 2.706, 5.826], [3.778, 4.731, 12.877], [8.28, 10.356, 7.556], [9.636, 2.513, 10.124], [6.818, 10.139, 8.239], [4.544, 0.043, 5.436], [1.483, 2.034, 11.897], [4.185, 3.262, 12.323], [5.579, 9.826, 12.09], [9.594, 9.102, 9.755], [5.759, 1.071, 5.99], [3.595, 9.379, 7.587], [4.619, 7.294, 12.582], [6.64, 2.394, 10.085], [9.48, 6.137, 7.209], [0.532, 8.327, 12.063], [8.721, 3.647, 7.56], [3.735, 7.748, 5.578], [1.67, 9.328, 9.978], [0.486, 8.895, 5.953], [8.608, 4.738, 11.613], [7.775, 7.426, 10.982], [1.92, 6.02, 6.757], [4.563, 8.34, 8.391], [0.968, 0.462, 12.056], [1.916, 9.595, 5.508], [6.192, 5.037, 10.511], [0.292, 7.362, 5.383], [4.52, 8.692, 11.693], [9.302, 3.181, 11.579], [8.717, 0.44, 6.084], [3.476, 9.358, 5.958], [0.119, 4.393, 5.801], [10.071, 3.192, 6.795], [0.22, 7.931, 13.632], [9.642, 1.796, 6.083], [0.574, 0.648, 8.583], [3.064, 9.302, 12.133], [2.829, 2.367, 12.719], [5.567, 2.649, 12.937], [8.234, 5.179, 7.697], [8.326, 10.064, 11.912], [5.866, 0.78, 7.586], [6.668, 5.955, 21.121], [0.784, 8.563, 16.74], [4.919, 7.068, 20.83], [6.771, 7.06, 17.497], [6.666, 4.582, 22.593], [4.877, 4.347, 18.479], [1.42, 3.291, 22.221], [10.18, 8.342, 18.924], [3.169, 4.582, 22.592], [6.634, 0.48, 18.978], [8.419, 8.542, 22.217], [3.172, 1.771, 17.335], [1.421, 9.797, 20.634], [8.287, 2.324, 12.513], [8.427, 4.406, 18.591], [8.325, 0.71, 17.053], [3.167, 5.955, 21.118], [3.168, 9.832, 22.593], [10.169, 0.708, 21.117], [10.168, 4.585, 22.594], [3.169, 2.141, 22.648], [6.669, 7.391, 22.646], [1.331, 9.636, 18.551], [1.42, 4.546, 20.637], [10.067, 7.048, 17.412], [10.223, 5.653, 18.986], [1.746, 3.142, 16.586], [1.896, 0.219, 16.604], [5.205, 8.184, 16.928], [8.417, 4.546, 20.638], [8.419, 3.291, 22.22], [10.187, 1.149, 14.809], [10.169, 2.143, 22.645], [3.168, 7.391, 22.643], [4.919, 1.82, 20.83], [10.169, 7.394, 22.645], [1.32, 5.84, 16.847], [8.418, 5.731, 17.078], [8.424, 8.262, 17.038], [8.417, 9.796, 20.633], [10.236, 0.39, 18.967], [9.985, 3.273, 18.0], [4.862, 0.452, 17.032], [3.075, 0.463, 18.971], [8.418, 7.071, 20.829], [3.166, 5.663, 18.754], [6.688, 5.713, 19.052], [6.506, 1.677, 17.266], [3.076, 8.429, 18.393], [6.778, 3.212, 18.558], [9.562, 2.381, 16.135], [6.668, 0.706, 21.12], [3.071, 3.153, 18.811], [9.768, 3.96, 14.949], [10.168, 9.834, 22.586], [1.42, 8.542, 22.217], [4.918, 9.793, 20.636], [1.42, 1.823, 20.83], [8.467, 9.753, 18.5], [1.451, 4.374, 18.346], [4.92, 4.544, 20.635], [6.669, 2.141, 22.646], [6.669, 9.832, 22.592], [4.919, 8.539, 22.219], [4.795, 2.946, 16.949], [8.418, 1.822, 20.829], [3.168, 0.706, 21.121], [3.521, 6.984, 16.822], [1.418, 7.071, 20.828], [4.872, 9.515, 18.484], [10.168, 5.957, 21.121], [4.92, 3.29, 22.219], [6.059, 5.545, 13.99], [9.456, 10.336, 13.587], [0.682, 6.496, 14.058], [5.162, 5.714, 17.047], [6.694, 8.486, 18.901], [3.118, 8.533, 15.58], [3.53, 6.058, 14.926], [7.425, 3.925, 14.0], [1.405, 4.704, 14.826], [6.601, 1.054, 11.65]]}, "structure_after_r2SCAN": {"cell_angstrom": [10.5, 10.5, 28.0], "elements": "O O Si O O O O O O Si Si Si Si O O Si O Si O O O Si Si O O Si O O Si O O O O Si O Si Si O O Si O O O O O O O O Si O O O Si O O O O Si Si Si Si O Si Si O O O O O Si O O Hf O O Hf O Hf Hf O O O Hf Hf O O Hf O Hf O Hf O O O Hf O Hf O O O O O Hf O O O O O O O O O O O O O O O O Hf O O Hf Hf O O O Hf O O Hf Hf O O O Hf O O Hf Hf O Hf Hf Hf O In O O O O O Dy Dy In", "tags": "1100100101001000111011101110101010011110011010010110010101100001001110102121212121212111222222121111122122221112111121111112112222112222122121221111111111", "positions_angstrom": [[0.348, 3.15, 12.288], [4.488, 8.453, 10.026], [0.344, 5.976, 6.28], [9.718, 9.804, 5.468], [4.266, 3.336, 10.679], [4.152, 6.838, 7.966], [7.251, 0.693, 5.352], [9.207, 8.501, 13.947], [0.529, 8.757, 7.587], [8.25, 9.033, 10.653], [0.458, 9.596, 8.959], [3.5, 6.407, 6.54], [4.534, 6.032, 13.556], [6.832, 5.11, 6.83], [0.654, 3.058, 8.011], [5.507, 4.121, 6.698], [7.137, 9.98, 9.823], [1.851, 9.48, 15.568], [8.196, 5.705, 9.175], [6.113, 8.684, 7.972], [1.76, 2.257, 10.282], [5.615, 3.595, 9.809], [7.652, 5.796, 10.654], [4.323, 5.068, 6.083], [1.063, 9.414, 14.16], [1.606, 9.486, 11.558], [7.582, 2.854, 15.67], [5.189, 3.599, 8.206], [0.516, 2.104, 9.271], [5.562, 2.706, 5.826], [3.748, 4.727, 12.858], [8.28, 10.356, 7.556], [9.659, 2.507, 10.119], [6.818, 10.139, 8.239], [4.544, 0.043, 5.436], [1.512, 2.051, 11.866], [4.198, 3.27, 12.3], [5.613, 9.819, 12.078], [9.599, 9.102, 9.749], [5.759, 1.071, 5.99], [3.595, 9.379, 7.587], [4.562, 7.306, 12.508], [6.651, 2.4, 10.078], [9.48, 6.137, 7.209], [0.568, 8.334, 12.024], [8.721, 3.647, 7.56], [3.735, 7.748, 5.578], [1.684, 9.329, 9.955], [0.486, 8.895, 5.953], [8.628, 4.74, 11.59], [7.793, 7.436, 10.982], [1.92, 6.02, 6.757], [4.563, 8.34, 8.391], [0.956, 0.491, 11.992], [1.916, 9.595, 5.508], [6.205, 5.039, 10.511], [0.292, 7.362, 5.383], [4.518, 8.725, 11.671], [9.339, 3.189, 11.565], [8.717, 0.44, 6.084], [3.476, 9.358, 5.958], [0.119, 4.393, 5.801], [10.071, 3.192, 6.795], [0.204, 8.054, 13.603], [9.642, 1.796, 6.083], [0.574, 0.648, 8.583], [3.087, 9.394, 12.098], [2.866, 2.341, 12.688], [5.595, 2.685, 12.892], [8.234, 5.179, 7.697], [8.346, 10.112, 11.879], [5.866, 0.78, 7.586], [6.719, 6.126, 20.98], [0.855, 8.705, 16.62], [4.97, 7.24, 20.689], [6.821, 7.237, 17.357], [6.717, 4.753, 22.452], [4.932, 4.506, 18.341], [1.471, 3.463, 22.08], [10.232, 8.5, 18.787], [3.221, 4.754, 22.451], [6.686, 0.648, 18.837], [8.47, 8.713, 22.076], [3.223, 1.932, 17.198], [1.472, 9.968, 20.494], [8.335, 2.324, 12.502], [8.47, 4.585, 18.456], [8.382, 0.855, 16.912], [3.218, 6.126, 20.978], [3.219, 10.003, 22.452], [10.22, 0.88, 20.976], [10.22, 4.756, 22.453], [3.22, 2.313, 22.507], [6.72, 7.563, 22.505], [1.383, 9.794, 18.419], [1.471, 4.717, 20.497], [10.115, 7.201, 17.274], [10.262, 5.815, 18.852], [1.774, 3.281, 16.463], [1.987, 0.353, 16.464], [5.235, 8.333, 16.812], [8.468, 4.718, 20.498], [8.47, 3.462, 22.08], [10.338, 1.304, 14.717], [10.22, 2.314, 22.504], [3.219, 7.562, 22.503], [4.97, 1.991, 20.69], [10.22, 7.566, 22.504], [1.349, 5.961, 16.734], [8.465, 5.892, 16.93], [8.48, 8.433, 16.907], [8.468, 9.967, 20.492], [10.296, 0.56, 18.814], [10.019, 3.434, 17.865], [4.91, 0.6, 16.893], [3.124, 0.633, 18.834], [8.469, 7.242, 20.689], [3.213, 5.83, 18.611], [6.743, 5.886, 18.91], [6.545, 1.83, 17.136], [3.121, 8.595, 18.266], [6.836, 3.383, 18.398], [9.597, 2.492, 16.034], [6.719, 0.877, 20.98], [3.123, 3.321, 18.673], [9.764, 4.07, 14.832], [10.219, 10.006, 22.446], [1.471, 8.713, 22.076], [4.969, 9.964, 20.495], [1.471, 1.994, 20.69], [8.524, 9.906, 18.365], [1.488, 4.523, 18.227], [4.971, 4.715, 20.495], [6.72, 2.313, 22.506], [6.72, 10.004, 22.451], [4.97, 8.71, 22.079], [4.844, 3.1, 16.82], [8.469, 1.994, 20.689], [3.219, 0.877, 20.981], [3.562, 7.119, 16.713], [1.469, 7.243, 20.688], [4.92, 9.677, 18.347], [10.219, 6.128, 20.981], [4.971, 3.462, 22.078], [6.048, 5.597, 13.887], [9.481, 10.511, 13.536], [0.624, 6.632, 14.1], [5.217, 5.865, 16.915], [6.747, 8.653, 18.763], [3.163, 8.637, 15.431], [3.519, 6.124, 14.849], [7.486, 4.035, 13.9], [1.416, 4.806, 14.73], [6.615, 1.065, 11.642]]}, "notes_on_the_results": {"known_limit": "Where our DFT code holds a lanthanide's 4f shell in the core, it uses pslibrary's PAW files with an added f projector. That projector was set by agreement with VASP, so a repeat in VASP isn't wholly independent. "}, "run_times": ["melt and quench of 2 cells with the learned potential PET-MAD, 64 runs (154 atoms): 1,740 to 5,097 s each on 4 vCPUs (AMD EPYC, Intel Xeon).", "r²SCAN relaxation in our DFT code, 128 runs (154 atoms): 79 to 1,364 s each on 16 vCPUs (AMD EPYC, Intel Xeon).", "HSE06 single point in our DFT code, 4 runs (154 atoms): 399 to 471 s each on 16 vCPUs (AMD EPYC)."]}